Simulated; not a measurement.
{"formula": "LaZr2Ag", "space_group": "P4mm", "property": "electric field gradients and quadrupole couplings", "method": {"name": "r²SCAN", "program": "dft", "known_error": "In our tests on 74 crystals, 83 quadrupole couplings of various elements lay typically 10% from the measured ones, and within 25% four times in five, though small ones can be far off."}, "notes": ["The gradients are for atoms at rest. Vzz is the tensor's principal value of largest size. A coupling is the size of eQVzz/h, for the isotope's tabulated quadrupole moment Q (Stone, IAEA, INDC(NDS)-0833, 2021). A site's number counts its element's sites in the structure's order."], "caution": "Some of these results are doubtful; see the notes after them.", "structure": {"cell": {"a": 3.33, "c": 9.019}, "sites": [["La", "1a", 0, 0, 0], ["Zr", "1a", 0, 0, 0.4637], ["Zr", "1b", 0.5, 0.5, 0.6901], ["Ag", "1b", 0.5, 0.5, 0.2631]], "relaxed_in": "r²SCAN", "starting_structure": "a calculated one from the Alexandria database"}, "values": {"sites": {"La": {"Vzz_1e21_V_per_m2": -20.6, "asymmetry": 0.0, "Vzz_axis": "along c", "isotope": "139La", "quadrupole_coupling_size_MHz": 102, "highest_NQR_line_MHz": 22.0}, "Zr1": {"Vzz_1e21_V_per_m2": 3.79, "asymmetry": 0.0, "isotope": "91Zr", "quadrupole_coupling_size_MHz": 16.1, "highest_NQR_line_MHz": 4.84}, "Zr2": {"Vzz_1e21_V_per_m2": -0.79, "asymmetry": 0.0, "isotope": "91Zr", "quadrupole_coupling_size_MHz": 3.35, "highest_NQR_line_MHz": 1.0}, "Ag": {"Vzz_1e21_V_per_m2": -4.51, "asymmetry": 0.0}}}, "ground_state": {"method": "r²SCAN", "program": "dft", "energy_above_hull_meV_per_atom": 102, "magnetic_order": "none"}, "notes_on_the_results": {"notes": ["At Zr1, Zr2 and Ag, a coarser mesh of k-points may change the gradient by up to a quarter, or by 0.04 × 10²¹ V/m² where it is small."]}, "run_times": {"this_property": ["r²SCAN single point with electric field gradients (4 atoms, 10,000 k-points): 17 s on 16 vCPUs (AMD EPYC).", "r²SCAN single point with electric field gradients (4 atoms, 3,888 k-points): 73 s on 4 vCPUs (Intel Xeon).", "Together these used 9.4 vCPU-minutes."]}}